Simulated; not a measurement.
{"formula": "ZrPd2Si2", "space_group": "I4/mmm", "property": "relaxed structure and formation energy", "method": {"name": "r²SCAN", "program": "dft", "known_error": "On alloys and other crystals with few anions or none in our tests, it missed measured formation enthalpies by 0.05 eV per atom and volumes by 1.5% on average. Its competing phases and elements may have used any of our builds. Put on one zero, their energies agreed within 0.13 meV per atom in nine of ten, but about one magnetic run in fifty ended in another state."}, "notes": ["A learned potential took the relaxation's first steps, and DFT finished it. No distortion of lower symmetry was looked for, except any that an order of spins or orbitals brings, so the crystal may be unstable against one.", "The hull is built from a list of measured and predicted phases of these elements, in the same method. Most of those were relaxed by a learned potential and then loosely by DFT, which in a few left the potential's cell as it was.", "In our tests the cohesive energies of 22 transition metals missed by 0.4 eV per atom on average, and a compound carries its elements' errors in proportion.", "The states at the Fermi level are averaged over about 0.1 eV.", "The formation energy is relative to ω-Zr (lower in r²SCAN than its usual form), fcc Pd (ferromagnetic in r²SCAN, unlike the real metal; the moments lower that metal by about 10 meV per Pd atom) and diamond Si.", "Our list of phases has no other structure of this formula, so none was compared."], "values": {"formation_energy_eV_per_atom": -0.815, "energy_above_hull_meV_per_atom": 15, "cohesive_energy_eV_per_atom": 5.46, "band_gap_eV": 0.0, "states_at_fermi_level_per_eV_per_atom": 0.46, "unenhanced_sommerfeld_coefficient_mJ_per_K2_per_mol_of_atoms": 1.08, "density_g_per_cm3": 7.57, "volume_Å3_per_atom": 15.8, "magnetic_order": "none", "dimensions_of_bonding": 3, "is_polar": false, "nearest_neighbours_Å": {"Si–Si": 2.28, "Pd–Si": 2.42, "Zr–Si": 3.01}, "neighbours": {"Zr": "8 Si at 3.01 Å and 8 Pd at 3.22 Å", "Pd": "4 Si at 2.42 Å, 4 Pd at 2.78 Å and 4 Zr at 3.22 Å [distorted cuboctahedron]", "Si": "1 Si at 2.28 Å, 4 Pd at 2.42 Å and 4 Zr at 3.01 Å"}, "shortest_distances_of_other_pairs_Å": {"Zr–Zr": 3.93}, "lowest_mixture_of_other_formulas": [{"formula": "ZrPdSi", "space_group": "Pnma", "share_of_atoms": 0.6, "formation_energy_eV_per_atom": -1.042, "structure_is_from": "the Materials Project"}, {"formula": "Pd2Si", "space_group": "P-62m", "share_of_atoms": 0.3, "formation_energy_eV_per_atom": -0.683, "structure_is_from": "the Materials Project"}, {"formula": "Si", "share_of_atoms": 0.1}], "energy_above_that_mixture_meV_per_atom": 15}, "structure": {"cell": {"a": 3.934, "c": 10.208}, "sites": [["Zr", "2a", 0, 0, 0], ["Pd", "4d", 0, 0.5, 0.25], ["Si", "4e", 0, 0, 0.3884]], "relaxed_in": "r²SCAN", "before_relaxation": {"source": "a calculated one, made by putting other elements into a structure from the Materials Project or the Crystallography Open Database and relaxing it with the learned potential PET-OMat", "space_group": "I4/mmm", "cell": {"a": 3.925, "c": 10.362}, "sites": [["Zr", "2a", 0, 0, 0], ["Pd", "4d", 0, 0.5, 0.25], ["Si", "4e", 0, 0, 0.3904]]}}, "notes_on_the_results": {"notes": ["The relaxed crystal is itself among the listed phases, one built by analogy with a form of ZrNi₂Si₂.", "No lower state came from starting with parallel or opposed spins."]}, "run_times": {"relaxation_and_ground_state": ["The learned potential PET-MAD, first guess at the structure, which DFT may not use (5 atoms): 14 s on 4 vCPUs (AMD EPYC).", "r²SCAN single point, 11 runs: from 4 s (5 atoms, 128 k-points, spin-polarised) to 22 s (10 atoms, 288 k-points, spin-polarised, light settings) on 4 vCPUs (Intel Xeon), summing to 1.8 min.", "r²SCAN relaxation (5 atoms, 512 k-points, 5 steps): 9 s on 4 vCPUs (AMD EPYC 9R45).", "r²SCAN single point with band energies (5 atoms, 576 k-points, bands at 284 k-points): 6 s on 4 vCPUs (AMD EPYC 9R45).", "Together these used 9.2 vCPU-minutes."]}}